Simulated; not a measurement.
{"material": "Fe(110) on Mo₂C(110) (ζ-Fe₂N structure)", "family": "metal films on conducting carbides and nitrides", "design": {"metal": "Fe(110)", "substrate": "Mo2C(110)"}, "interface": "Fe(110) on Mo₂C(110) (ζ-Fe₂N structure)", "metal_structure": "bcc", "model": "A clean film on a clean face, at 0 K. It is strained to a common cell with at least six of its atoms to a layer, and never to a smaller one or a multiple of that, even where the two lattices match, so it usually meets the face at many different sites. The work of adhesion is the work to part them, or twice the metal's surface energy if that is less. The contact angle follows from it by the Young–Dupré equation.", "method": "r²SCAN+rVV10 with PAW at 450 eV, in the DFT code. The learned potential PET-MAD searched for the face's reconstruction and the film's placing, and DFT relaxed the lowest that it found, with the ceramic's lower half held and the film's outer layers rigid. There is no dipole correction. Each material's crystal and surface energy, and an insulator's band edges, were calculated once beforehand, and aren't among this design's timed runs.", "check_against_measurements": {"summary": "The work of adhesion was compared with published wetting, mostly read at second hand (Samsonov 1980, Xiao 1996, Nicholas 1998, Frage 2002, and others). Nearly all is of liquid drops, whose works were divided by 0.78, the median ratio of the liquids' measured tensions to the calculated surface energies. Only six pairs on these crystals were scored, too few for a verdict. Changes between Ag, Cu, Co and Ni on TiN were 0.89 J/m² off, against 1.68 for predicting none. The one change of substrate was 2.7 J/m² off, against a single doubtful angle for Co on ZrN, so the least change is supported only for a change of metal. On TiN and TiC, Ag, Cu, Co and Sn came out 0.5 to 1.2 J/m² too high. Pairs that reacted in the laboratory or were disputed were left out, though some are allowed here, such as Co on TiC. The angle was not scored, and the height is unchecked. Those six are all on the rock salt structure. Two that were found later, Cu on Mo₂C and Ag on Ti₂SnC, were missed by 0.1 and 0.2 J/m². The second was calculated to wet fully, so its value is just twice silver's surface energy. The other structures are unchecked, as are films of Sb, Bi and compounds.", "properties": {"work of adhesion": {"bar": "missed, with an error in a change of 1.30 J/m² where at most 0.45 was allowed, on 4 independent changes where 8 were needed", "least_change_taken_as_resolved": "1.5 J/m²"}}}, "warnings": ["PET-MAD has no spin and distorts iron films, so this placing is little better than random. A defect left in the film can lower the work by about 0.25 J/m².", "The pair was screened for reactions by a potential with no spin, which can miss this metal's."], "caution": "Some of these results are doubtful; see the notes after them.", "work_of_adhesion_J_per_m2": 4.02, "work_to_part_J_per_m2": 4.02, "work_to_part_before_sides_relax_J_per_m2": 5.23, "work_to_part_by_PET_MAD_J_per_m2": 4.49, "given_back_as_sides_relax_J_per_m2": {"film": 0.7, "ceramic": 0.51}, "contact_angle_degrees": 65, "metal_surface_energy_J_per_m2": 2.84, "ceramic_surface_energy_mean_of_both_faces_J_per_m2": 3.33, "first_layer_above_highest_ceramic_atom_angstrom": 1.56, "first_layer_to_nearest_ceramic_atom": {"Fe–Mo": {"least_angstrom": 2.43, "mean_angstrom": 2.59, "film_atoms": 14, "film_atoms_near_the_least": 13, "near_means_within_angstrom": 0.35}, "Fe–C": {"least_angstrom": 1.9, "mean_angstrom": 3.08, "film_atoms": 14, "film_atoms_near_the_least": 1, "near_means_within_angstrom": 0.35}}, "in_the_top_angstrom_of_a_cell_of_the_bare_face": "4 Mo and 2 C", "area_angstrom2": 79.7, "film_principal_strains": [0.0206, -0.0324], "angle_as_laid_between_film_shortest_in_plane_bond_and_face_shortest_repeat_degrees": 26.2, "k_mesh": [3, 3, 1], "crystals": ["Mo₂C is indexed in Pbcn, with a = 4.718 Å, b = 6.040 Å, c = 5.197 Å, as DFT relaxed it. It started from the Materials Project's entry mp-1552, which PET-MAD relaxed first."], "structure_relaxed_by_PET_MAD": {"cell_angstrom": [[-7.664, 5.197, 0.0], [-7.664, -5.197, 0.0], [0.0, 0.0, 28.18]], "elements": ["Mo", "Mo", "Mo", "Mo", "Mo", "Mo", "Mo", "Mo", "C", "C", "C", "C", "C", "C", "C", "C", "Mo", "Mo", "Mo", "Mo", "Mo", "Mo", "Mo", "Mo", "Mo", "Mo", "Mo", "Mo", "Mo", "Mo", "Mo", "Mo", "C", "C", "C", "C", "C", "C", "C", "C", "Mo", "Mo", "Mo", "Mo", "Mo", "Mo", "Mo", "Mo", "Mo", "Mo", "Mo", "Mo", "Mo", "Mo", "Mo", "Mo", "C", "C", "C", "C", "C", "C", "C", "C", "Mo", "Mo", "Mo", "Mo", "Mo", "Mo", "Mo", "Mo", "Fe", "Fe", "Fe", "Fe", "Fe", "Fe", "Fe", "Fe", "Fe", "Fe", "Fe", "Fe", "Fe", "Fe", "Fe", "Fe", "Fe", "Fe", "Fe", "Fe", "Fe", "Fe", "Fe", "Fe", "Fe", "Fe", "Fe", "Fe", "Fe", "Fe", "Fe", "Fe", "Fe", "Fe", "Fe", "Fe", "Fe", "Fe", "Fe", "Fe", "Fe", "Fe", "Fe", "Fe", "Fe", "Fe", "Fe", "Fe", "Fe", "Fe", "Fe", "Fe", "Fe", "Fe", "Fe", "Fe"], "positions_angstrom": [[-3.366, 2.209, 5.5], [-11.03, 2.209, 5.5], [-7.199, 0.388, 5.5], [-7.199, -4.809, 5.5], [-8.489, -2.085, 6.356], [-8.489, 3.112, 6.356], [-12.32, -0.514, 6.356], [-4.656, -0.514, 6.356], [-10.36, -1.188, 5.951], [-2.696, -1.188, 5.951], [-6.528, 3.788, 5.952], [-6.528, -1.41, 5.952], [-7.717, -3.892, 7.166], [-7.717, 1.306, 7.166], [-3.885, 1.293, 7.166], [-11.549, 1.293, 7.166], [-1.97, 0.374, 7.127], [-9.634, 0.374, 7.127], [-5.802, 2.224, 7.127], [-5.802, -2.974, 7.127], [-14.597, -0.432, 8.102], [-6.932, -0.432, 8.102], [-10.766, -2.167, 8.102], [-10.766, 3.03, 8.102], [-8.235, -2.992, 8.992], [-8.235, 2.206, 8.992], [-4.404, 0.393, 8.992], [-12.068, 0.393, 8.992], [-5.556, 3.013, 9.909], [-5.556, -2.185, 9.909], [-9.388, -0.414, 9.909], [-1.724, -0.414, 9.909], [-7.485, 3.898, 9.95], [-7.485, -1.299, 9.95], [-11.317, -1.299, 9.95], [-3.652, -1.299, 9.95], [-4.821, 1.303, 10.873], [-12.484, 1.315, 10.87], [-8.639, -3.908, 10.862], [-8.647, 1.303, 10.875], [-6.745, 0.414, 10.901], [-14.401, 0.403, 10.906], [-10.569, -3.026, 10.873], [-10.568, 2.193, 10.911], [-11.723, -0.386, 11.791], [-4.05, -0.399, 11.8], [-7.851, -2.217, 11.79], [-7.886, 3.007, 11.839], [-5.327, 2.12, 12.755], [-5.284, -3.037, 12.773], [-1.436, 0.415, 12.742], [-9.156, 0.482, 12.752], [-14.114, -0.395, 13.733], [-6.433, -0.402, 13.704], [-10.271, -2.148, 13.508], [-10.231, 2.99, 13.674], [-12.23, -1.295, 13.592], [-4.509, -1.298, 13.621], [-8.333, -1.313, 13.579], [-8.343, 3.866, 13.716], [-9.534, -3.811, 14.625], [-9.612, 1.381, 14.816], [-5.704, 1.174, 14.8], [-13.377, 1.297, 14.74], [-7.602, -3.009, 14.692], [-7.604, 2.146, 14.768], [-3.725, 0.44, 14.542], [-11.5, 0.422, 14.591], [-8.834, -0.439, 15.382], [-1.075, -0.391, 15.572], [-4.867, 2.977, 15.42], [-4.859, -2.078, 15.528], [-8.624, 2.87, 17.008], [-10.785, 3.781, 16.84], [-12.999, 1.229, 16.817], [-14.353, -0.535, 16.798], [-12.788, 5.627, 16.664], [-14.46, 3.777, 16.78], [-15.699, 1.62, 17.143], [-18.007, 0.751, 17.066], [-15.409, 5.911, 17.19], [-16.809, 3.882, 17.539], [-17.875, 2.626, 15.998], [-10.361, 1.309, 16.78], [-19.293, 4.463, 16.987], [-21.537, 2.429, 17.281], [-7.649, 2.371, 18.958], [-10.168, 2.679, 18.781], [-11.777, 0.829, 18.787], [-13.315, -1.138, 18.83], [-11.391, 4.879, 18.802], [-12.823, 3.004, 18.592], [-14.29, 1.012, 18.782], [-16.279, -0.501, 18.544], [-13.895, 5.227, 18.778], [-15.25, 3.22, 18.889], [-17.309, 1.765, 18.885], [-16.925, 5.704, 18.88], [-18.566, 3.773, 18.944], [-19.801, 1.819, 18.686], [-8.71, 3.149, 20.661], [-11.447, 3.52, 20.661], [-13.089, 1.664, 20.661], [-14.732, -0.192, 20.661], [-12.542, 5.748, 20.661], [-14.184, 3.892, 20.661], [-15.827, 2.035, 20.661], [-17.469, 0.179, 20.661], [-15.279, 6.119, 20.661], [-16.922, 4.263, 20.661], [-18.564, 2.406, 20.661], [-10.352, 1.293, 20.661], [-19.659, 4.634, 20.661], [-21.301, 2.778, 20.661], [-7.341, 2.963, 22.68], [-10.078, 3.335, 22.68], [-11.721, 1.478, 22.68], [-13.363, -0.378, 22.68], [-11.173, 5.562, 22.68], [-12.816, 3.706, 22.68], [-14.458, 1.85, 22.68], [-16.1, -0.007, 22.68], [-13.91, 5.933, 22.68], [-15.553, 4.077, 22.68], [-17.195, 2.221, 22.68], [-16.648, 6.305, 22.68], [-18.29, 4.448, 22.68], [-19.932, 2.592, 22.68]]}, "structure_relaxed_by_DFT": {"cell_angstrom": [[-7.664, 5.197, 0.0], [-7.664, -5.197, 0.0], [0.0, 0.0, 28.18]], "elements": ["Mo", "Mo", "Mo", "Mo", "Mo", "Mo", "Mo", "Mo", "C", "C", "C", "C", "C", "C", "C", "C", "Mo", "Mo", "Mo", "Mo", "Mo", "Mo", "Mo", "Mo", "Mo", "Mo", "Mo", "Mo", "Mo", "Mo", "Mo", "Mo", "C", "C", "C", "C", "C", "C", "C", "C", "Mo", "Mo", "Mo", "Mo", "Mo", "Mo", "Mo", "Mo", "Mo", "Mo", "Mo", "Mo", "Mo", "Mo", "Mo", "Mo", "C", "C", "C", "C", "C", "C", "C", "C", "Mo", "Mo", "Mo", "Mo", "Mo", "Mo", "Mo", "Mo", "Fe", "Fe", "Fe", "Fe", "Fe", "Fe", "Fe", "Fe", "Fe", "Fe", "Fe", "Fe", "Fe", "Fe", "Fe", "Fe", "Fe", "Fe", "Fe", "Fe", "Fe", "Fe", "Fe", "Fe", "Fe", "Fe", "Fe", "Fe", "Fe", "Fe", "Fe", "Fe", "Fe", "Fe", "Fe", "Fe", "Fe", "Fe", "Fe", "Fe", "Fe", "Fe", "Fe", "Fe", "Fe", "Fe", "Fe", "Fe", "Fe", "Fe", "Fe", "Fe", "Fe", "Fe", "Fe", "Fe"], "positions_angstrom": [[-3.366, 2.209, 5.5], [-11.03, 2.209, 5.5], [-7.199, 0.388, 5.5], [-7.199, -4.809, 5.5], [-8.489, -2.085, 6.356], [-8.489, 3.112, 6.356], [-12.32, -0.514, 6.356], [-4.656, -0.514, 6.356], [-10.36, -1.188, 5.951], [-2.696, -1.188, 5.951], [-6.528, 3.788, 5.952], [-6.528, -1.41, 5.952], [-7.717, -3.892, 7.166], [-7.717, 1.306, 7.166], [-3.885, 1.293, 7.166], [-11.549, 1.293, 7.166], [-1.97, 0.374, 7.127], [-9.634, 0.374, 7.127], [-5.802, 2.224, 7.127], [-5.802, -2.974, 7.127], [-14.597, -0.432, 8.102], [-6.932, -0.432, 8.102], [-10.766, -2.167, 8.102], [-10.766, 3.03, 8.102], [-8.235, -2.992, 8.992], [-8.235, 2.206, 8.992], [-4.404, 0.393, 8.992], [-12.068, 0.393, 8.992], [-5.556, 3.013, 9.909], [-5.556, -2.185, 9.909], [-9.388, -0.414, 9.909], [-1.724, -0.414, 9.909], [-7.485, 3.898, 9.95], [-7.485, -1.299, 9.95], [-11.317, -1.299, 9.95], [-3.652, -1.299, 9.95], [-4.814, 1.285, 10.87], [-12.481, 1.314, 10.869], [-8.633, -3.902, 10.861], [-8.64, 1.315, 10.881], [-6.75, 0.426, 10.887], [-14.405, 0.41, 10.9], [-10.572, -3.04, 10.858], [-10.57, 2.177, 10.892], [-11.744, -0.394, 11.784], [-4.053, -0.42, 11.806], [-7.847, -2.213, 11.792], [-7.898, 3.029, 11.847], [-5.38, 2.19, 12.696], [-5.314, -3.02, 12.741], [-1.482, 0.367, 12.702], [-9.163, 0.442, 12.727], [-14.16, -0.366, 13.699], [-6.459, -0.388, 13.63], [-10.299, -2.148, 13.399], [-10.28, 2.938, 13.662], [-12.254, -1.273, 13.611], [-4.544, -1.293, 13.644], [-8.346, -1.332, 13.595], [-8.399, 3.879, 13.8], [-9.577, -3.845, 14.456], [-9.616, 1.301, 14.732], [-5.789, 1.254, 14.621], [-13.385, 1.267, 14.742], [-7.604, -3.055, 14.631], [-7.677, 2.198, 14.811], [-3.834, 0.438, 14.597], [-11.524, 0.398, 14.653], [-8.755, -0.42, 15.401], [-1.335, -0.297, 15.567], [-4.9, 2.915, 15.384], [-4.861, -2.174, 15.46], [-8.698, 2.909, 17.265], [-10.929, 4.038, 17.138], [-13.108, 1.271, 17.138], [-14.585, -0.566, 16.99], [-13.006, 5.433, 16.841], [-14.503, 3.53, 17.077], [-15.957, 1.658, 17.33], [-18.65, 1.448, 17.466], [-15.463, 5.851, 17.363], [-17.102, 3.927, 17.593], [-17.71, 2.601, 15.813], [-10.48, 1.264, 17.051], [-19.498, 4.281, 17.299], [-21.447, 2.446, 17.433], [-7.486, 2.615, 19.352], [-10.219, 2.946, 19.284], [-11.831, 1.094, 19.267], [-13.49, -0.744, 19.256], [-11.318, 5.171, 19.326], [-12.888, 3.313, 19.114], [-14.538, 1.463, 19.241], [-16.343, -0.335, 19.029], [-13.975, 5.548, 19.25], [-15.59, 3.716, 19.352], [-17.294, 1.896, 19.388], [-16.804, 5.944, 19.313], [-18.447, 4.077, 19.444], [-20.052, 2.228, 19.345], [-8.832, 2.772, 21.336], [-11.569, 3.144, 21.336], [-13.212, 1.287, 21.336], [-14.854, -0.569, 21.336], [-12.664, 5.371, 21.336], [-14.306, 3.515, 21.336], [-15.949, 1.659, 21.336], [-17.591, -0.198, 21.336], [-15.401, 5.742, 21.336], [-17.044, 3.886, 21.336], [-18.686, 2.03, 21.336], [-10.474, 0.916, 21.336], [-19.781, 4.257, 21.336], [-21.423, 2.401, 21.336], [-7.463, 2.587, 23.355], [-10.2, 2.958, 23.355], [-11.843, 1.102, 23.355], [-13.485, -0.754, 23.355], [-11.295, 5.186, 23.355], [-12.938, 3.329, 23.355], [-14.58, 1.473, 23.355], [-16.222, -0.383, 23.355], [-14.033, 5.557, 23.355], [-15.675, 3.7, 23.355], [-17.317, 1.844, 23.355], [-16.77, 5.928, 23.355], [-18.412, 4.072, 23.355], [-20.055, 2.216, 23.355]]}, "notes_on_the_results": {"warnings": ["The first layer's atoms have moved sideways against one another by 0.6 Å in rms, so that layer has turned or rearranged under the rest of the film, and the results are for that structure. In PET-MAD this placing takes 4.49 J/m² to part, against a median of 4.47 for all 16.", "The first layer has been pulled out of shape. For 1 of its 14 Fe, the nearest atom of the film's other layers is 3.67 Å away, against 2.45 Å as it was laid. Parting the film just behind that layer wasn't calculated.", "The ceramic's top, from which the height is taken, is at its highest Mo, and 0.26 Å above the bare face's. Of the atoms in its outer 1 Å, 6 of 8 Mo have risen by 0.15 to 0.36 Å and 4 of 4 C have sunk by 0.11 to 0.40 Å. The rest have kept their heights within 0.1 Å.", "Relaxed from where they part, the two sides would give 4.28 J/m². The work to part is less, since a side lies lower when it's relaxed as it was first made."]}, "run_times": ["search of a film's placings with PET-MAD (128 atoms): 171 s on 16 vCPUs (AMD EPYC).", "r²SCAN+rVV10 relaxation of a slab (128 atoms): 1,940 s on 60 vCPUs (AMD EPYC).", "r²SCAN+rVV10 relaxation of a slab, 5 runs (56 to 72 atoms): 57 to 2,594 s each on 16 vCPUs (AMD EPYC)."]}